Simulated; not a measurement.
{"formula": "NiPt", "space_group": "Pmmn", "property": "electric field gradients and quadrupole couplings", "method": {"name": "r²SCAN", "program": "our DFT code", "known_error": "These runs use our DFT code's usual PAW data, as the ground state did."}, "notes": ["The gradients are for atoms at rest. Vzz is the tensor's principal value of largest size. A coupling is the size of eQVzz/h, for the isotope's tabulated quadrupole moment Q (Stone, IAEA, INDC(NDS)-0833, 2021).", "Spin–orbit coupling is left out, which can move the gradients at and beside Pt. In our tests it moved some heavy elements' by next to nothing, and Bi's in Bi₂Se₃ by over half.", "We haven't compared a gradient at Pt with measurement, so the known error doesn't cover it.", "The gradients are those of the magnetic state, whose order, uneven filling of the orbitals or slight distortion can give a site a gradient or an asymmetry that the structure's symmetry forbids. Where it makes a site's atoms differ, the largest is given. An NQR line leaves out the hyperfine field of that order, which would split it.", "The remaining notes are on the crystal's structure and ground state.", "r²SCAN can give a metal moments that are too large, or that the real one lacks, and can choose the wrong order."], "caution": "Some of these results are doubtful; see the notes after them.", "structure": {"origin_choice": 2, "cell": {"a": 2.694, "b": 3.711, "c": 5.286}, "sites": [["Ni", "2a", 0.25, 0.25, 0.1226], ["Pt", "2a", 0.25, 0.25, 0.645]], "relaxed_in": "r²SCAN", "starting_structure": "a calculated one from the Alexandria database"}, "values": {"sites": {"Ni": {"Vzz_1e21_V_per_m2": 0.5, "asymmetry": 0.37, "isotope": "61Ni", "quadrupole_coupling_size_MHz": 1.95, "highest_NQR_line_MHz": 0.995}, "Pt": {"Vzz_1e21_V_per_m2": -4.38, "asymmetry": 0.21, "Vzz_axis": "along a (towards a neighbouring Pt)"}}}, "ground_state": {"method": "r²SCAN", "program": "our DFT code", "energy_above_hull_meV_per_atom": 60, "magnetic_order": "ferromagnetic"}, "notes_on_the_results": {"notes": ["By Löwdin's projections in our DFT code, Pt's d orbitals hold 9.02 electrons, and dxy + dx²−y² − (dxz + dyz)/2 − dz² is +0.05, with z along the axis of Vzz. These counts move charge from anions to cations, so they compare only between sites with like neighbours, and to about 0.03 electron. A positive imbalance makes Vzz more positive, but uneven p orbitals, which aren't counted, often outweigh it.", "The gradient at Pt is what is left of large parts that cancel.", "The gradient at Ni is less sure than the known error says. In our repeats of gradients over 0.3 × 10²¹ V/m² that passed our other checks, our DFT code's and VASP's sizes differed by over a quarter at 17 of 48 sites of Ni, against 4% of the sites of most other elements.", "At Ni, a coarser mesh of k-points may change the gradient by up to a quarter, or by 0.04 × 10²¹ V/m² where it is small.", "The remaining notes are on the crystal's structure and ground state.", "The crystal lies 60 meV per atom above another structure of this formula, one from the Materials Project in space group P4/mmm."]}, "run_times": {"this_property": ["Our DFT code, r²SCAN single point with electric field gradients (4 atoms, 18,270 k-points, spin-polarised): 1.7 min on 16 vCPUs (Intel Xeon).", "Our DFT code, r²SCAN single point with electric field gradients on a coarser k-mesh as a check (4 atoms, 7,260 k-points, spin-polarised): 53 s on 16 vCPUs (Intel Xeon).", "Our DFT code, r²SCAN single point (4 atoms, 4,180 k-points, spin-polarised): 46 s on 16 vCPUs (AMD EPYC).", "Together these used 53 vCPU-minutes."]}}